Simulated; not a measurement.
{"formula": "FeP4O12", "space_group": "C2/c", "property": "band gap and magnetic moments under pressure", "method": {"name": "r²SCAN+U (U = 2.5 eV on Fe), from cells of slightly less and more volume with the shape and atoms relaxed, at 0 K", "program": "dft", "known_error": "In our tests of r²SCAN on nine mostly stiff crystals without moments, the gap's dE/d ln V was on average 1.0 eV from the measured one and its dE/dP 7 meV per GPa, though a soft crystal's error per GPa can be many times that, and those tests say nothing of a magnet's slopes."}, "notes": ["The remaining notes are on the crystal's structure and ground state.", "In our tests on oxides, the gap in r²SCAN with a U missed measured ones by 0.5 eV on average, and was about as often too wide as too narrow.", "r²SCAN+U can choose the wrong magnetic order, or give one to a crystal that really has none."], "caution": "Some of these results are doubtful; see the notes after them.", "values": {"gap_slope_with_pressure_meV_per_GPa": null, "gap_slope_with_log_volume_eV": null, "least_direct_gap_slope_with_log_volume_eV": null, "log_moment_slope_with_log_volume": 0.08, "hydrostatic_bulk_modulus_GPa": 38.7}, "structure": {"cell": {"a": 8.321, "b": 11.791, "c": 9.202, "beta": 95.61}, "sites": [["Fe", "4e", 0, 0.1115, 0.25], ["P", "8f", 0.0466, 0.3399, 0.4688], ["P", "8f", 0.2422, 0.0435, 0.9975], ["O", "8f", 0.0789, 0.3109, 0.6249], ["O", "8f", 0.0876, 0.2481, 0.3648], ["O", "8f", 0.1296, 0.0054, 0.3785], ["O", "8f", 0.1348, 0.3777, 0.0789], ["O", "8f", 0.1429, 0.4497, 0.4222], ["O", "8f", 0.1727, 0.1095, 0.1138]], "relaxed_in": "r²SCAN+U (U = 2.5 eV on Fe)", "starting_structure": "a calculated one from the Alexandria database"}, "ground_state": {"method": "r²SCAN+U", "program": "dft", "energy_above_hull_meV_per_atom": 104, "band_gap_eV": 0.15, "magnetic_order": "antiferromagnetic"}, "notes_on_the_results": {"notes": ["With 1% less and more volume (steps of 0.01 in ln V), and the shape and atoms relaxed, in the same magnetic order, the pressure changes by +0.36 and −0.41 GPa, which is a bulk modulus of 38.7 GPa. Each 1% of volume changes a by 0.22%, b by 0.26% and c by 0.52%, and the angles too.", "The r²SCAN+U gap changes by −79 meV when squeezed and by +58 meV when stretched. Those make no single slope. The squeezed side alone gives a dE/d ln V of 7.89 eV and the stretched side 5.82, and neither counts as a result.", "The least direct gap changes by −79 meV when squeezed and by +58 meV when stretched. Those make no single slope. The squeezed side alone gives a dE/d ln V of 7.88 eV and the stretched side 5.82, and neither counts as a result.", "The integral of the spin density's size, which is 0.36 μB per atom, changes by −0.09% when squeezed and by +0.07% when stretched, so d ln m/d ln V is 0.08.", "Its elastic constants didn't settle whether the structure is mechanically stable, and these results are for it with its symmetry kept."]}, "run_times": {"this_property": ["r²SCAN+U relaxation in a fixed cell, 9 runs (68 atoms, 48 k-points, spin-polarised): from 69 s (2 steps) to 3.8 min (8 steps) on 16 vCPUs (AMD EPYC), summing to 24 min.", "r²SCAN+U single point with band energies, 3 runs (68 atoms, 48 k-points, spin-polarised): from 2.8 min to 3.0 min (both of those: bands at 81 k-points) on 16 vCPUs (AMD EPYC), summing to 8.7 min.", "Together these used 8.6 vCPU-hours."]}}